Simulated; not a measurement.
{"material": "amorphous SiO₂/largely crystalline HfO₂ with an oxide layer of 75% Yb and 25% Mg", "family": "dipole layers between amorphous silica and largely crystalline hafnia", "design": {"dopant": "Mg", "codopant": "Yb", "share": 75}, "added_cations_1e14_per_cm2": {"Mg": 1.81, "Yb": 5.44}, "method": "Learned potentials made this structure. NEP89 quenched the two films, and PET-MAD relaxed them, and then, with every mass set to 25 u, melted the middle of the stack at 5000 K, held it at 3200 K for 4.5 ps, cooled it to 1400 K in 9 ps and then to 100 K, and relaxed it. r²SCAN in VASP at 420 eV (PAW, Γ point, dipole correction) then relaxed it for up to 12 steps, towards 0.12 eV/Å. Atoms tagged 0 stayed where the potentials put them, and those tagged 2 moved as one body. A threshold shift is the vacuum step of a blank, which is the same stack with a layer of HfO₂, less this stack's. The learned potential is poor for open 4f shells, so it melted Lu in place of Yb, and only the DFT relaxation tells the two apart. There Yb is trivalent, with its 4f electrons held in the core, so their levels are left out of the gap. Our DFT code has no PAW file of Eu, Gd or Yb with 4f in the core, so VASP calculated these cells. The undoped ones are our DFT code's.", "check_against_measurements": "This method missed its check: for six elements, differences between mean shifts were 0.32 V off, where 0.25 was allowed and predicting no change gives 0.44. That supports a large change's direction, and not its size. The other quantities are unchecked. No measured shift was compared for Yb.", "limits": "There is no silicon channel, gate metal or fixed charge, and the layer was put at the interface by hand. The potentials have no explicit long-range electrostatics. PET-MAD's energies favour large dipoles more than r²SCAN's do, so it probably exaggerates differences between layers. The slab's free faces can set its gap. The melt's height is fixed by an assumed volume for each oxide, which the added thickness mostly repeats.", "note": "This is one small glass. Its step scatters from glass to glass by 0.6 to 1.2 V, depending on the layer, so only the mean of many is a prediction. A state's shares are of its weight inside VASP's PAW spheres, and another division would give other shares.", "zero_of_the_shifts": "The blank only adds HfO₂ to HfO₂, which should shift nothing, yet its vacuum step lies 0.26 ± 0.05 V from that of the stack with no layer, for an unknown cause. So the zero of these shifts is unsure by about that much, and those from the blank were mostly more negative than the measured ones.", "threshold_shift_of_all_cells_V": {"mean": -0.277, "standard_error": 0.067, "cells": 126, "mean_from_the_stack_with_no_layer": -0.003}, "r2SCAN": {"vacuum_step_hafnia_less_silica_eV": -1.519, "slab_gap_eV": 3.859, "highest_filled_state_shares": {"O": 0.97, "Si": 0.01, "Hf": 0.0, "Yb": 0.02, "Mg": 0.0}, "lowest_empty_state_shares": {"O": 0.16, "Si": 0.0, "Hf": 0.53, "Yb": 0.31, "Mg": 0.0}, "threshold_shift_V": 0.104, "largest_force_left_eV_per_angstrom": 0.443, "dopants": {"Mg": {"effective_coordination_number": 4.16, "oxygen_bond_angstrom": 1.982, "share_of_its_oxygens_on_Si": 0.78, "share_of_its_oxygens_on_Hf": 0.22}, "Yb": {"effective_coordination_number": 5.18, "oxygen_bond_angstrom": 2.201, "share_of_its_oxygens_on_Si": 0.45, "share_of_its_oxygens_on_Hf": 0.55}}, "Si_O_Si_bridges": 40, "oxygens_on_one_Si": 16, "O_O_bonds": 0}, "structure_from_the_learned_potentials": {"cell_angstrom": [10.5, 10.5, 29.0], "elements": "O O O O O Si Si O Si Si Si O Si Si O O O Si O Si Si O O Si Si Si O O O O O Si O O O O O O O O Si O O O Si O O O O O O O O Si O O O Si Si O Si Si Si O Si O Si O O O O O Hf O O O Hf O Hf O O O O O O O Hf O O O Hf Hf O O O O Hf O O O O O O Hf Hf O Hf O Hf O O Hf O O Hf Hf O O Hf O Hf O Hf O Hf O Hf O O Hf O Hf O O Hf O O O O O O O Hf Hf Yb O O Yb Yb O O O Mg Yb Yb O O Mg Yb O O O O", "tags": "1010110000001111001011010011000100110011101000010101110010110100101101102112222212121122122122212121111111122221112221122112111222121212212112111111111111111111111", "positions_angstrom": [[8.644, 6.824, 11.927], [6.463, 9.793, 5.328], [2.936, 6.012, 15.169], [7.145, 3.904, 5.709], [5.192, 6.061, 13.753], [9.501, 0.86, 9.166], [5.062, 9.721, 6.166], [4.737, 3.018, 6.252], [2.286, 0.317, 6.246], [1.471, 7.931, 7.515], [6.609, 5.971, 8.602], [3.157, 4.156, 7.982], [2.251, 7.779, 10.3], [9.226, 5.345, 11.666], [1.356, 8.257, 9.062], [1.731, 2.89, 13.03], [5.326, 6.929, 8.227], [5.747, 4.28, 6.444], [3.814, 8.306, 10.422], [3.699, 2.698, 7.442], [0.272, 9.824, 11.547], [5.366, 0.037, 10.24], [3.79, 0.089, 5.61], [5.478, 0.779, 15.272], [8.681, 3.822, 6.277], [6.807, 9.943, 8.596], [10.496, 10.411, 10.017], [9.315, 9.574, 12.109], [4.597, 8.189, 6.057], [6.177, 4.528, 7.995], [0.676, 4.201, 8.621], [4.702, 1.584, 10.277], [8.748, 3.639, 7.897], [8.982, 10.395, 5.389], [8.013, 4.454, 12.272], [6.56, 5.901, 10.181], [1.889, 9.407, 6.958], [8.011, 6.479, 7.881], [9.67, 2.338, 9.876], [7.874, 0.531, 9.262], [2.128, 4.639, 9.225], [4.516, 2.015, 8.661], [0.214, 4.963, 12.268], [9.978, 0.842, 7.605], [9.97, 1.032, 5.99], [5.452, 10.163, 7.706], [8.366, 7.775, 5.566], [3.386, 1.374, 11.159], [2.732, 6.909, 7.263], [9.685, 2.32, 13.648], [0.962, 0.732, 5.382], [1.13, 1.431, 15.073], [2.322, 6.148, 9.924], [0.675, 1.691, 13.539], [9.45, 2.54, 5.63], [2.49, 1.681, 7.12], [2.861, 5.192, 12.697], [7.912, 9.303, 5.907], [5.304, 8.933, 10.652], [6.655, 8.682, 9.66], [9.066, 6.73, 6.621], [3.828, 5.291, 14.028], [4.341, 6.862, 6.917], [4.889, 5.607, 6.012], [1.679, 4.262, 12.118], [9.337, 5.275, 5.939], [9.721, 3.791, 9.145], [2.125, 3.793, 10.628], [0.046, 7.358, 6.951], [6.041, 8.363, 11.972], [9.306, 5.003, 10.094], [7.828, 9.237, 7.541], [9.467, 9.223, 22.132], [1.391, 5.716, 19.751], [6.31, 4.175, 17.721], [0.08, 0.474, 21.852], [6.798, 7.473, 23.223], [5.647, 2.223, 23.662], [4.207, 2.221, 22.142], [2.839, 9.215, 23.604], [9.135, 9.217, 20.008], [0.395, 5.724, 23.668], [7.596, 3.656, 14.766], [5.647, 5.727, 23.662], [6.697, 2.094, 19.316], [9.17, 2.295, 20.036], [6.799, 3.974, 23.228], [2.838, 5.718, 23.616], [3.917, 9.195, 19.918], [0.08, 3.972, 21.855], [9.464, 2.224, 22.134], [2.494, 7.47, 19.59], [2.802, 0.472, 21.657], [5.327, 3.971, 21.846], [2.838, 2.214, 23.621], [6.306, 7.273, 17.904], [9.466, 5.724, 22.131], [3.953, 2.193, 19.991], [0.395, 2.221, 23.672], [1.06, 3.849, 18.034], [1.328, 0.697, 17.836], [1.045, 9.134, 16.055], [9.112, 7.41, 18.046], [5.033, 2.394, 18.226], [2.336, 7.509, 16.265], [4.324, 3.779, 14.414], [10.394, 5.669, 18.103], [5.328, 7.47, 21.836], [4.21, 5.72, 22.141], [2.805, 7.459, 21.656], [8.086, 2.227, 23.6], [7.726, 7.545, 19.425], [1.174, 7.283, 17.888], [3.922, 5.748, 20.061], [1.547, 7.469, 23.241], [1.545, 3.968, 23.248], [8.055, 3.973, 21.643], [0.949, 0.444, 12.553], [5.173, 5.723, 18.465], [8.055, 0.478, 21.643], [6.796, 0.474, 23.225], [9.177, 5.497, 19.828], [2.645, 0.408, 19.553], [8.086, 9.224, 23.592], [2.44, 3.982, 19.588], [1.42, 2.152, 19.932], [7.946, 0.418, 19.564], [2.802, 3.961, 21.664], [0.396, 9.221, 23.669], [4.212, 9.22, 22.134], [9.053, 3.62, 17.755], [1.547, 0.469, 23.243], [1.417, 9.235, 19.564], [0.083, 7.474, 21.847], [7.807, 3.97, 19.415], [5.647, 9.223, 23.655], [8.087, 5.727, 23.595], [3.678, 7.17, 17.893], [8.057, 7.471, 21.64], [5.581, 2.05, 16.316], [6.664, 5.67, 19.829], [5.325, 0.473, 21.84], [2.354, 0.196, 16.126], [0.001, 2.173, 18.502], [7.626, 2.509, 12.948], [6.069, 10.033, 16.042], [6.717, 9.43, 19.182], [5.142, 9.078, 17.679], [4.097, 2.072, 13.004], [3.876, 0.631, 17.849], [10.288, 5.496, 16.124], [1.363, 8.53, 11.477], [5.935, 3.829, 15.63], [9.465, 3.718, 15.561], [6.531, 6.165, 12.186], [3.832, 4.036, 18.085], [9.204, 0.576, 18.012], [7.985, 8.556, 11.331], [10.398, 9.191, 18.033], [3.865, 0.779, 14.801], [5.668, 2.434, 11.343], [6.092, 1.303, 13.846], [3.553, 9.02, 16.129]]}, "structure_after_r2SCAN": {"cell_angstrom": [10.5, 10.5, 29.0], "elements": "O O O O O Si Si O Si Si Si O Si Si O O O Si O Si Si O O Si Si Si O O O O O Si O O O O O O O O Si O O O Si O O O O O O O O Si O O O Si Si O Si Si Si O Si O Si O O O O O Hf O O O Hf O Hf O O O O O O O Hf O O O Hf Hf O O O O Hf O O O O O O Hf Hf O Hf O Hf O O Hf O O Hf Hf O O Hf O Hf O Hf O Hf O Hf O O Hf O Hf O O Hf O O O O O O O Hf Hf Yb O O Yb Yb O O O Mg Yb Yb O O Mg Yb O O O O", "tags": "1010110000001111001011010011000100110011101000010101110010110100101101102112222212121122122122212121111111122221112221122112111222121212212112111111111111111111111", "positions_angstrom": [[8.404, 6.288, 12.312], [6.463, 9.793, 5.328], [2.601, 5.258, 15.199], [7.145, 3.904, 5.709], [4.861, 5.535, 13.715], [9.505, 0.798, 9.162], [5.062, 9.721, 6.166], [4.737, 3.018, 6.252], [2.286, 0.317, 6.246], [1.471, 7.931, 7.515], [6.609, 5.971, 8.602], [3.157, 4.156, 7.982], [2.276, 7.606, 10.273], [8.95, 4.866, 11.776], [1.347, 8.128, 9.072], [1.379, 2.337, 12.903], [5.326, 6.929, 8.227], [5.747, 4.28, 6.444], [3.791, 8.212, 10.344], [3.699, 2.698, 7.442], [0.125, 9.395, 11.364], [5.322, -0.078, 10.262], [3.79, 0.089, 5.61], [4.813, -0.071, 15.012], [8.681, 3.822, 6.277], [6.807, 9.943, 8.596], [10.485, 10.302, 9.973], [9.157, 8.887, 11.621], [4.597, 8.189, 6.057], [6.177, 4.528, 7.995], [0.676, 4.201, 8.621], [4.502, 1.394, 10.214], [8.748, 3.639, 7.897], [8.982, 10.395, 5.389], [7.659, 3.925, 12.1], [6.734, 6.025, 10.191], [1.889, 9.407, 6.958], [8.011, 6.479, 7.881], [9.721, 2.273, 9.846], [7.856, 0.545, 9.257], [2.121, 4.524, 9.254], [4.516, 2.015, 8.661], [-0.082, 4.404, 12.372], [9.978, 0.842, 7.605], [9.97, 1.032, 5.99], [5.452, 10.163, 7.706], [8.366, 7.775, 5.566], [3.103, 1.038, 10.902], [2.732, 6.909, 7.263], [9.239, 1.801, 13.274], [0.962, 0.732, 5.382], [0.449, 0.982, 14.998], [2.402, 5.986, 9.961], [0.227, 1.207, 13.389], [9.45, 2.54, 5.63], [2.49, 1.681, 7.12], [2.562, 4.663, 12.727], [7.912, 9.303, 5.907], [5.295, 8.787, 10.622], [6.629, 8.64, 9.606], [9.066, 6.73, 6.621], [3.548, 4.686, 14.028], [4.341, 6.862, 6.917], [4.889, 5.607, 6.012], [1.39, 3.784, 12.088], [9.337, 5.275, 5.939], [9.728, 3.739, 9.147], [1.957, 3.559, 10.583], [0.046, 7.358, 6.951], [5.937, 8.02, 11.89], [9.252, 4.872, 10.177], [7.828, 9.237, 7.541], [8.556, 8.328, 21.828], [0.553, 4.838, 19.422], [5.514, 3.295, 17.525], [-0.831, -0.422, 21.548], [5.888, 6.577, 22.919], [4.736, 1.328, 23.358], [3.297, 1.326, 21.838], [1.928, 8.319, 23.3], [8.25, 8.332, 19.708], [-0.516, 4.828, 23.364], [7.208, 2.899, 14.641], [4.737, 4.831, 23.358], [5.857, 1.223, 19.072], [8.316, 1.426, 19.737], [5.888, 3.078, 22.924], [1.927, 4.822, 23.312], [3.043, 8.324, 19.633], [-0.83, 3.076, 21.551], [8.553, 1.328, 21.831], [1.652, 6.654, 19.303], [1.891, -0.424, 21.353], [4.417, 3.076, 21.542], [1.928, 1.318, 23.317], [5.469, 6.379, 17.605], [8.555, 4.828, 21.827], [3.091, 1.297, 19.7], [-0.516, 1.325, 23.368], [0.251, 2.953, 17.736], [0.5, -0.161, 17.548], [0.223, 8.36, 15.768], [8.285, 6.512, 17.766], [4.212, 1.504, 17.971], [1.463, 6.653, 16.003], [4.038, 3.151, 14.315], [9.614, 4.851, 17.904], [4.418, 6.574, 21.533], [3.299, 4.824, 21.838], [1.894, 6.564, 21.352], [7.175, 1.332, 23.296], [6.874, 6.668, 19.117], [0.343, 6.514, 17.659], [3.053, 4.858, 19.764], [0.636, 6.573, 22.937], [0.635, 3.073, 22.944], [7.144, 3.078, 21.339], [0.638, -0.106, 12.578], [4.312, 4.855, 18.181], [7.144, -0.418, 21.339], [5.885, -0.422, 22.921], [8.323, 4.649, 19.584], [1.787, -0.464, 19.256], [7.175, 8.328, 23.289], [1.611, 3.096, 19.279], [0.567, 1.275, 19.645], [7.086, -0.459, 19.268], [1.892, 3.066, 21.36], [-0.515, 8.326, 23.365], [3.301, 8.324, 21.83], [8.301, 2.894, 17.495], [0.637, -0.426, 22.939], [0.55, 8.407, 19.295], [-0.828, 6.578, 21.543], [6.972, 3.122, 19.132], [4.737, 8.328, 23.351], [7.176, 4.832, 23.291], [2.835, 6.358, 17.651], [7.146, 6.576, 21.336], [4.995, 1.108, 16.159], [5.802, 4.812, 19.541], [4.415, -0.422, 21.536], [1.574, -0.602, 15.849], [-0.834, 1.307, 18.234], [7.086, 1.985, 12.761], [5.287, 9.08, 15.688], [5.867, 8.568, 18.836], [4.315, 8.164, 17.325], [3.595, 1.495, 12.898], [3.043, -0.229, 17.54], [9.87, 4.788, 15.893], [1.338, 8.227, 11.452], [5.568, 2.872, 15.558], [9.147, 2.953, 15.339], [6.273, 5.832, 12.261], [3.027, 3.137, 17.818], [8.369, -0.271, 17.744], [7.868, 7.723, 10.967], [9.56, 8.349, 17.72], [3.18, 0.056, 14.587], [5.29, 2.236, 11.409], [5.5, 0.594, 13.669], [2.678, 8.183, 15.855]]}, "run_times": ["melt and quench of 2 cells with the learned potential PET-MAD, 64 runs (163 atoms): 2,110 to 5,695 s each on 4 vCPUs (AMD EPYC, Intel Xeon).", "r²SCAN relaxation in VASP, 128 runs (163 atoms): 940 to 15,876 s each on 16 vCPUs (AMD EPYC, Intel Xeon).", "HSE06 single point in VASP, 4 runs (163 atoms): 1,570 to 2,206 s each on 16 vCPUs (AMD EPYC)."]}